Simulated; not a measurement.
{"property": "how strain changes a hop's barrier", "host": "zinc-blende BAs", "formula": "BAs", "defect": "an interstitial Ti", "symbol": "Ti_i", "method": "Plane-wave PAW DFT, in a supercell of 256 sites with one k-point away from Γ, Gaussian smearing of 0.01 eV and no symmetry, at 0 K and without vibrations, dispersion or spin–orbit coupling. The starts are the lowest form and the highest saddle of the lowest path for long-range travel that a search with elastic bands had found in r²SCAN, without strain and with an older build. r²SCAN relaxed the atoms to 0.005 eV/Å without strain, and to 0.01 at each strain of the series. The saddle, to twice those forces, came from a minimum-mode search that tested its curvature and order once but not its ends, and was mostly followed by relaxations across that mode and our own Newton steps along it. HSE06 and PBEsol each moved the atoms again, without strain. Each method has its own lattice and elastic constants, and its cutoff's middle is 450 eV in r²SCAN, 390 eV in HSE06 and 390 eV in PBEsol. Each relaxed cell was searched for lower electronic states, with an open shell's net spin held. A strained one starts from the unstrained structure and magnetic order, so another form may come lower under strain. Dipoles come from the stress less the perfect supercell's, averaged over the defect's own symmetry. Charged formation energies have Kumagai and Oba's correction, with r²SCAN's static permittivity and its slope in the strain. Their dipoles take the band edge's own slope, in place of the program's estimated offset. A barrier is a plain difference of energies.", "known_error": "This kind missed its check against measurements. The main methods missed five measured migration volumes, all small, by 93% of their mean size on average. Only one was in a host with a gap, germanium, where r²SCAN has the right sign but over twice the size. No saddle's anisotropy was checked. A migration volume can depend on the supercell's size, mostly in oxides and Ge. In r²SCAN a larger supercell changed 13 of 77 migration volumes by over 10% and 0.5 Å³, with a median of 19% among those. Ten of them were among the 32 in oxides, and two among the five in Ge.", "definitions": "Strain and stress are positive in tension. The conventional cell's a lies along x and its b in the plane of x and y, and tensors are listed as xx, yy, zz, yz, xz and xy. The elastic dipole is minus the formation energy's slope in the strain, with the atoms' chemical potentials fixed. The relaxation volume is that energy's slope in the pressure, where 1 Å³ is 6.24 meV/GPa. It's the crystal's change of volume at a fixed number of sites. An atom's listed neighbours are only its nearest, and may leave out bonds that are over about a tenth longer. A charged defect's values depend on where its electrons go, and have the Fermi level tied to the valence band's top unless they name the conduction band. Where a strain splits either edge, dipoles and slopes take its mean. The barrier is the saddle's energy over the lowest form's, which needn't lie beside it, and leaves out the defect's formation. The migration dipole is the saddle's less the mean over the lowest form's orientations, and a positive migration volume means that pressure raises the barrier. Under biaxial strain the crystal is a film on the named plane with a free face, and under uniaxial stress a bar along the named direction with free sides, both by linear elasticity. Slopes are for the printed orientation under each equivalent plane or direction. The series takes at each sign the one that lowers the energy most, as if the defect could turn, and does so for the form and the saddle separately, so it gives the easiest copy of this hop, which needn't be enough for long-range travel. The barrier's slopes hold only while a strain splits the lowest form's orientations by less than kT.", "notes": ["By the search, a change of spin on the way could lower the barrier.", "This charge needn't be the stable one at a given Fermi level."], "host_crystal": {"space_group": "F-43m", "a_b_c_Å": {"r²SCAN": [4.785, 4.785, 4.785], "HSE06": [4.771, 4.771, 4.771], "PBEsol": [4.768, 4.768, 4.768]}, "volume_per_atom_Å3": {"r²SCAN": 13.69, "HSE06": 13.58, "PBEsol": 13.55}, "bulk_modulus_GPa": {"r²SCAN": 140, "HSE06": 146, "PBEsol": 140}, "elastic_constants_in_r²SCAN_GPa": {"C11": 289, "C12": 66, "C44": 157}, "band_gap_eV": {"r²SCAN": 1.38, "HSE06": 1.82, "PBEsol": 1.08}, "gap_under_pressure_meV_per_GPa": {"r²SCAN": -7.0, "HSE06": -6.7, "PBEsol": -7.1}}, "lowest_form": {"charge": 1, "net_spin_μB": 3, "structure_in_r²SCAN": {"point_group_within_0.04_Å": "-43m", "in_words": "One Ti lies between the sites, with 4 B at 2.16 Å and 6 As at 2.54 Å. The largest moments, in μB, are 1.21 on Ti, 0.14 on As, 0.14 on As and 0.14 on As.", "nearest_atoms_Å": ["Ti 0.00 0.00 0.00", "B 1.25 1.25 1.25", "B 1.25 -1.25 -1.25", "B -1.25 1.25 -1.25", "B -1.25 -1.25 1.25", "As 0.00 0.00 2.54", "As 0.00 0.00 -2.54", "As 0.00 -2.54 0.00", "As 2.54 0.00 0.00", "As -2.54 0.00 0.00", "As 0.00 2.54 0.00"]}, "Bader_charges_and_volumes_in_r²SCAN": "Ti +1.16 e and 9.1 Å³; the perfect host's As -0.21 e and 18.7 Å³; the perfect host's B +0.21 e and 8.7 Å³", "elastic_dipole_eV": {"r²SCAN": [15.5, 15.5, 15.5, 0.0, 0.0, 0.0], "HSE06": [15.5, 15.5, 15.5, 0.0, 0.0, 0.0], "PBEsol": [14.3, 14.3, 14.3, 0.0, 0.0, 0.0]}, "relaxation_volume_Å3": {"r²SCAN": 17.7, "HSE06": 17.1, "PBEsol": 16.3}, "relaxation_volume_with_the_Fermi_level_at_the_conduction_band_Å3": {"r²SCAN": 16.6, "HSE06": 16.0, "PBEsol": 15.1}}, "saddle": {"charge": 1, "net_spin_μB": 3, "structure_in_r²SCAN": {"point_group_within_0.04_Å": "m", "in_words": "One Ti lies between the sites, with 3 B at 2.18 to 2.19 Å, 3 As at 2.28 to 2.32 Å and 1 As at 2.89 Å. The host's other largest moves are As by 0.36 Å, As by 0.35 Å and As by 0.35 Å. The largest moments, in μB, are 1.32 on Ti, 0.18 on As, 0.18 on As and 0.18 on As.", "nearest_atoms_Å": ["Ti 0.00 0.00 0.00", "B 0.53 0.53 2.04", "B -2.04 0.65 -0.46", "B 0.64 -2.04 -0.46", "As -0.77 -0.77 -2.01", "As -0.82 2.01 0.81", "As 2.01 -0.82 0.81", "As 1.67 1.67 -1.67"]}, "Bader_charges_and_volumes_in_r²SCAN": "Ti +1.17 e and 9.6 Å³", "elastic_dipole_eV": {"r²SCAN": [20.7, 20.7, 22.6, 3.8, 3.8, -8.6], "HSE06": [20.7, 20.7, 22.3, 4.3, 4.3, -8.5], "PBEsol": [19.4, 19.4, 20.6, 4.2, 4.2, -8.2]}, "relaxation_volume_Å3": {"r²SCAN": 24.4, "HSE06": 23.3, "PBEsol": 22.6}, "relaxation_volume_with_the_Fermi_level_at_the_conduction_band_Å3": {"r²SCAN": 23.2, "HSE06": 22.3, "PBEsol": 21.5}}, "hop": {"largest_moves_between_its_ends": "Ti by (1.2, 1.2, -1.2) Å", "barrier_eV": {"r²SCAN": 3.33, "HSE06": 3.42, "PBEsol": 3.4}, "migration_dipole_eV": {"r²SCAN": [5.2, 5.2, 7.1, 3.8, 3.8, -8.6], "HSE06": [5.2, 5.2, 6.7, 4.3, 4.3, -8.5], "PBEsol": [5.1, 5.1, 6.3, 4.2, 4.2, -8.2]}, "migration_volume_Å3": {"r²SCAN": 6.7, "HSE06": 6.3, "PBEsol": 6.3}, "slopes_of_the_barrier": {"meV_per_%_of_biaxial_strain": {"(0 0 1)": {"r²SCAN": -72, "HSE06": -71, "PBEsol": -70}, "(0 1 0), (1 0 0)": {"r²SCAN": -99, "HSE06": -94, "PBEsol": -88}}, "meV_per_%_of_strain_under_uniaxial_stress": {"[1 1 0]": {"r²SCAN": 52, "HSE06": 52, "PBEsol": 49}, "[1 -1 0]": {"r²SCAN": -123, "HSE06": -121, "PBEsol": -118}, "[1 0 -1], [0 1 -1]": {"r²SCAN": -10, "HSE06": -2, "PBEsol": -1}, "[0 1 1], [1 0 1]": {"r²SCAN": -88, "HSE06": -91, "PBEsol": -86}}}, "classical_rates_with_an_assumed_prefactor_of_1e13_per_s": {"at_400_°C": {"log10_of_hops_per_s": {"r²SCAN": -11.9, "HSE06": -12.6, "PBEsol": -12.5}, "factor_at_1_GPa_of_pressure": {"r²SCAN": 0.49, "HSE06": 0.51, "PBEsol": 0.51}, "range_of_the_methods_in_decades": 0.7}}}, "agreement_of_the_methods": "Each of the defect's volumes and slopes has 3 methods. Of the 11 that aren't close to zero, they agree on every sign, and their range is a median 7% of the largest size.", "series_in_r²SCAN": {"hydrostatic_pressure": {"volume_change_%": [-1.5, 0.0, 1.5], "pressure_GPa": [2.18, 0.0, -2.04], "lowest_form": {"mean_distance_from_Ti_to_its_4_nearest_B_Å": [2.147, 2.157, 2.167]}, "saddle": {"mean_distance_from_Ti_to_its_3_nearest_B_Å": [2.172, 2.184, 2.196]}, "barrier_eV": [3.414, 3.326, 3.238]}, "biaxial_strain_on_(0 0 1)_unless_another_is_named": {"strain_%": [-2.0, -1.0, 0.0, 1.0, 2.0], "stress_GPa": [-7.02, -3.38, 0.0, 3.12, 6.01], "volume_change_per_unit_strain": 1.54, "lowest_form": {"mean_distance_from_Ti_to_its_4_nearest_B_Å": [2.137, 2.147, 2.157, 2.167, 2.177]}, "saddle": {"plane": ["(0 0 1)", "(0 0 1)", null, "(0 1 0)", "(0 1 0)"], "mean_distance_from_Ti_to_its_3_nearest_B_Å": [2.16, 2.171, 2.184, 2.198, 2.212]}, "barrier_eV": [3.431, 3.389, 3.326, 3.213, 3.077]}, "uniaxial_stress_along_[1 1 0]_unless_another_is_named": {"strain_%": [-1.0, 0.0, 1.0], "stress_GPa": [-3.29, 0.0, 3.1], "volume_change_per_unit_strain": 0.76, "lowest_form": {"mean_distance_from_Ti_to_its_4_nearest_B_Å": [2.152, 2.157, 2.162]}, "saddle": {"direction": ["[1 1 0]", null, "[1 -1 0]"], "mean_distance_from_Ti_to_its_3_nearest_B_Å": [2.182, 2.184, 2.196]}, "barrier_eV": [3.27, 3.326, 3.203]}}, "run_times": ["r²SCAN relaxation and search for lower states of the perfect supercell, in the DFT code (256 atoms): 276 s on 16 vCPUs (AMD EPYC).", "r²SCAN relaxation and search for lower states, in the DFT code (257 atoms): 610 s on 16 vCPUs (AMD EPYC 9755).", "r²SCAN relaxations and searches for lower states under strain of the perfect supercell, in the DFT code, 5 runs (256 atoms): 374 to 2,230 s each on 16 vCPUs (AMD EPYC, Intel Xeon).", "r²SCAN relaxations and searches for lower states under strain, in the DFT code (257 atoms): 3,596 s on 16 vCPUs (Intel Xeon 6975P-C).", "r²SCAN saddle search and search for lower states, in the DFT code (257 atoms): 6,666 s on 16 vCPUs (Intel Xeon 6975P-C).", "r²SCAN saddle searches and searches for lower states under strain, in the DFT code (257 atoms): 8,610 s on 16 vCPUs (Intel Xeon 6975P-C).", "HSE06 relaxation and search for lower states of the perfect supercell, in the DFT code (256 atoms): 41 s on one H200.", "HSE06 relaxation and search for lower states, in the DFT code (257 atoms): 48 s on one H100.", "HSE06 saddle search and search for lower states, in the DFT code (257 atoms): 159 s on one H100.", "PBEsol relaxation and search for lower states of the perfect supercell, in the DFT code (256 atoms): 328 s on 16 vCPUs (AMD EPYC 9755).", "PBEsol relaxation and search for lower states, in the DFT code (257 atoms): 369 s on 16 vCPUs (Intel Xeon 6975P-C).", "PBEsol saddle search and search for lower states, in the DFT code (257 atoms): 961 s on 16 vCPUs (AMD EPYC 9755)."]}